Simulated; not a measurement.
{"formula": "Cs2RbFe(CN)6", "space_group": "P2_1/c", "property": "band gap and magnetic moments under pressure", "method": {"name": "r²SCAN, from cells of slightly less and more volume with the shape and atoms relaxed, at 0 K", "program": "dft", "known_error": "In our tests of r²SCAN on nine mostly stiff crystals without moments, the gap's dE/d ln V was on average 1.0 eV from the measured one and its dE/dP 7 meV per GPa, though a soft crystal's error per GPa can be many times that, and those tests say nothing of a magnet's slopes."}, "notes": ["The remaining notes are on the crystal's structure and ground state.", "r²SCAN can choose the wrong magnetic order, or give one to a crystal that really has none."], "caution": "Some of these results are doubtful; see the notes after them.", "structure": {"cell": {"a": 7.829, "b": 8.257, "c": 13.516, "beta": 123.98}, "sites": [["Cs", "4e", 0.2185, 0.0758, 0.743], ["Rb", "2a", 0, 0, 0], ["Fe", "2d", 0.5, 0, 0.5], ["C", "4e", 0.2646, 0.1184, 0.4688], ["C", "4e", 0.3322, 0.6915, 0.9496], ["C", "4e", 0.4227, 0.0269, 0.3395], ["N", "4e", 0.1183, 0.1884, 0.4473], ["N", "4e", 0.228, 0.6937, 0.4187], ["N", "4e", 0.377, 0.0479, 0.2423]], "relaxed_in": "r²SCAN", "starting_structure": "a calculated one from the Materials Project"}, "values": {"gap_slope_with_pressure_meV_per_GPa": -44.8, "gap_slope_with_log_volume_eV": 0.66, "least_direct_gap_slope_with_log_volume_eV": 0.48, "log_moment_slope_with_log_volume": 0.0, "hydrostatic_bulk_modulus_GPa": 14.7}, "ground_state": {"method": "r²SCAN", "program": "dft", "energy_above_hull_meV_per_atom": 94, "band_gap_eV": 0.94, "magnetic_order": "ferromagnetic", "kind_of_order_is_decided_in_this_method": false}, "notes_on_the_results": {"notes": ["With 2% less and more volume (steps of 0.02 in ln V), and the shape and atoms relaxed, in the same magnetic order, the pressure changes by +0.31 and −0.28 GPa, which is a bulk modulus of 14.7 GPa. Each 1% of volume changes a by 0.38%, b by 0.17% and c by 0.54%, and the angles too.", "The r²SCAN gap changes by −13 meV when squeezed and by +14 meV when stretched, so dE/d ln V is 0.66 eV and dE/dP is −44.8 meV per GPa.", "The least direct gap changes by −9 meV when squeezed and by +10 meV when stretched, so its dE/d ln V is 0.48 eV and its dE/dP is −32.9 meV per GPa.", "The integral of the spin density's size, which is 0.09 μB per atom, changes by 0.00% when squeezed and by −0.01% when stretched, so d ln m/d ln V is 0.00. The net moment doesn't change.", "A slope of under 1 eV in the volume is within the method's error, so even its sign is unsure.", "The remaining notes are on the crystal's structure and ground state.", "The magnetic order is undecided, since the lowest states are too close to rank with confidence. The spins lie 7.8 Å or more apart and hardly couple, so they would be paramagnetic at all but the lowest temperatures.", "The gap depends on the order: in r²SCAN and on the same k-points, another state, with opposed spins and no net moment, has a gap that is 0.05 eV wider.", "Without a U, the gap in r²SCAN of a compound with moments on an open d shell can be several times too narrow."]}, "run_times": {"this_property": ["r²SCAN relaxation in a fixed cell, 9 runs (32 atoms, 60 k-points, spin-polarised): from 65 s (3 steps) to 2.0 min (5 steps) on 16 vCPUs (AMD EPYC), summing to 13 min.", "r²SCAN single point with band energies, 3 runs (32 atoms, 60 k-points, spin-polarised): from 32 s (bands at 22 k-points) to 55 s (bands at 49 k-points) on 16 vCPUs (AMD EPYC), summing to 2.3 min.", "Together these used 4.1 vCPU-hours."]}}